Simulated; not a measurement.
{"formula": "Cu2HgSiTe2S2", "space_group": "C2", "property": "point defect", "of": {"defect": "Si vacancy"}, "method": {"name": "r²SCAN supercell at one k-point, searched from several starting structures in PBEsol, corrected for its size, and set against HSE06's band edges", "program": "VASP 6.6.1, with our DFT code for the band edges and the permittivity, and pydefect 0.10.1 for the correction"}, "notes": ["Charges from +2 to −4 were calculated, in a supercell of 48 atoms whose images lie 10.8 Å apart. There, at one mean-value k-point, away from Γ, VASP relaxed 37 defect structures with PBEsol, and then, with r²SCAN, the best at each charge that the defect held. A relaxation stops, often at its first step in the second functional, once it is predicted to gain under 4 meV more in the first or 8 meV in the second, and that gain is counted. One that runs out of steps may have up to 50 meV left. The size correction (after Kumagai and Oba) uses a static permittivity of 12.1 to 15.4 by axis, from our DFT code's perturbation theory with r²SCAN. That functional gives this crystal a direct gap of only 0.39 eV, so the permittivity is a rough one, from a coarse k-mesh that avoids the points of high symmetry.", "The remaining notes are on the crystal's structure and ground state.", "r²SCAN puts Cu's and Ag's filled d levels too high, so such a compound's gap is typically 0.6 to 1.1 eV too narrow, and can close."], "caution": "Some of these results are doubtful; see the notes after them.", "values": {"host_band_gap_eV": 1.01, "stable_charges": [2, 0, -2], "transition_levels": [{"charges": "+2/0", "above_valence_band_eV": 0.16, "below_conduction_band_eV": 0.85}, {"charges": "0/-2", "above_valence_band_eV": 0.64, "below_conduction_band_eV": 0.37}], "formation_energy_with_fermi_level_at_valence_band_top_eV": {"+2": 1.79, "+1": 2.36, "0": 2.11, "-2": 3.39, "-3": 4.57, "-4": 5.94}, "formation_energy_with_fermi_level_in_mid_gap_eV": 2.11, "growth_for_these_energies": {"favours_the_defect": "most", "chemical_potentials_from_elements_at_0_K_eV": {"Si": -0.28}, "in_equilibrium_with": ["the phases into which the crystal would decompose, in its place", "solid Cu₄Si from our own calculations", "solid SiS₂ from the Materials Project", "solid Cu₅Si₂S₇ (structure by analogy)"]}}, "structure": {"cell": {"a": 12.314, "b": 5.816, "c": 5.8, "beta": 116.01}, "sites": [["Cu", "4c", 0.2499, 0, 0.3033], ["Hg", "2a", 0, 0.5007, 0], ["Si", "2b", 0, 0.0482, 0.5], ["Te", "4c", 0.1412, 0.7927, 0.861], ["S", "4c", 0.1261, 0.2376, 0.4032]], "relaxed_in": "r²SCAN", "starting_structure": "a calculated one from the Open Quantum Materials Database"}, "ground_state": {"method": "r²SCAN", "program": "our DFT code", "energy_above_hull_meV_per_atom": 76, "magnetic_order": "none"}, "notes_on_the_results": {"notes": ["Aligned by the mean electrostatic potential, HSE06's valence-band top lies 0.51 eV below r²SCAN's, and its conduction-band bottom 0.12 eV above r²SCAN's, whose gap is 0.39 eV with the supercell's settings. These values leave out spin–orbit coupling, which narrows the ground state's gap by 0.04 eV. Unless it is said below, a deep level stays put while those edges move, so its depth changes by that edge's shift.", "The level (+2/0) takes more than one electron at once (negative U), and there the charge +1 lies 0.41 eV higher. The level (0/−2) takes more than one electron at once (negative U), and there the charge −1 lies 0.15 eV higher.", "At a charge of −2, its 2 nearest S (at first 2.17 Å away) move about 0.1 Å outwards, and its 2 nearest Te (at first 2.53 Å away) move about 0.55 Å inwards, and two Te have formed a bond of 2.82 Å. At a charge of 0, one Te atom nearby moves 2.4 Å, into the empty site, and then has 2 S at 2.49 to 2.56 Å and 1 Te at 2.89 Å. At a charge of +2, one Te atom nearby moves 2.2 Å, into the empty site, and then has 2 S at 2.44 to 2.50 Å and 1 Te at 2.84 Å.", "At a charge of −4 it or the atoms near it can rearrange, but the best such structure that was found misses being stable by 0.53 eV where it comes nearest: its 2 nearest S (at first 2.17 Å away) move about 0.05 Å outwards, and its 2 nearest Te (at first 2.53 Å away) move about 0.2 Å inwards.", "These energies put the crystal 76 meV per atom above its competing phases of other formulas, so it is taken as level with them, which narrows the chemical potentials' range or fixes them.", "At a charge of −1 the defect can capture an electron from the conduction-band bottom, which frees 0.53 eV. Its luminescence isn't settled, since its level (−1/−2) turns on whether one of its orbitals moves with a band edge, which is in doubt, so these numbers are only for information. The atoms then rearrange, by 40.3 amu^½ Å in mass-weighted distance, and give 0.77 eV to phonons, which is more than that, so it gives off no light. An atom moves by 1.5 Å or more, so that distance is too long if a like site lies nearer. By the forces that set off that motion, the phonons' mean energy is 8 meV, and so the Huang–Rhys factor is 93. The two states' parabolas cross 0.02 eV up, which is the classical barrier to capture without light. Any error in HSE06's gap passes into these energies. This capture is at the level (−1/−2), 0.49 eV above the valence-band top and 0.53 eV below the conduction-band bottom. That isn't among the levels above, since the state at a charge of −1 misses being stable by 0.15 eV where it comes nearest. In that state, with one unpaired electron and 59% of the atoms' spin on one Te, two S and one Cu, one Te atom nearby moves 2.7 Å, into the empty site, and then has 2 S at 2.60 Å and 1 Te at 2.87 Å.", "At a charge of −2 or above, the vacancy's holes can bond the anions around it in many ways. So further starting structures brought those anions together, or moved one towards the empty site. The most promising new structures, if any, were also relaxed in r²SCAN, and count where it finds them clearly lower. A still lower one isn't ruled out. That near the valence-band top, and at so high a charge, (+2/0) may not lie in the gap at all, given the error of the correction for the cell's size.", "These numbers aren't settled, and are only for information. With the Fermi level at the valence-band top, the formation energy came out at 2.90 eV at a charge of −1.", "No growth is in equilibrium with so unstable a crystal. Its own atoms' chemical potentials are on average 0.08 eV higher than those that are used, and one element's may be many times that, which would shift the formation energies, but not the levels.", "The size correction reaches 2.7 eV, so the energy at a charge of −3 and −4 is less sure. The level (+2/0) lies inside r²SCAN's own valence band, and would leave the gap if it moved with that edge to HSE06's. At a charge of 0 and +2 it has in effect become Te on Si's site beside a vacancy of Te. No barrier to that change was calculated, so a plain vacancy may persist, with other levels. Only the nearest neighbours are listed, so longer bonds may be left out."], "on_the_method": {"known_error": "This sort of defect wasn't checked systematically, but donors' levels deeper than 0.1 eV were 0.4 eV from measured ones on average, and anion vacancies' 0.6 eV; formation energies were 0.5 eV off for Schottky and Frenkel pairs, nearly all in halides, and a like calculation of neutral oxygen vacancies was 0.8 eV off."}}, "run_times": {"this_property": ["Our DFT code, r²SCAN single point (8 atoms, 48 k-points): 9 s on 4 vCPUs (AMD EPYC).", "Our DFT code, HSE06 single point with band energies (8 atoms, 75 k-points, bands at 2 k-points): 3.2 min on 16 vCPUs (Intel Xeon).", "Our DFT code, r²SCAN single point with band energies (8 atoms, 5×5×5 k-mesh, bands at 4 k-points): 17 s on 4 vCPUs (AMD EPYC).", "Our DFT code, r²SCAN DFPT permittivity and Born charges with their ground state (8 atoms, 50 k-points): 2.5 min on 16 vCPUs (AMD EPYC).", "Our DFT code, r²SCAN DFPT Γ-point phonons with their ground state (8 atoms, 50 k-points): 13 min on 16 vCPUs (Intel Xeon).", "pydefect, finite-size charge corrections, 38 runs: 2 to 3 s each on 4 vCPUs, summing to 87 s.", "Its runs, timed or not, include those on the perfect crystal, and any on an element, but not those behind its hull of competing phases."]}}